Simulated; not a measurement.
{"material": "amorphous Si₅₈N₄₂ at 2.717 g/cm³", "nominal_atomic_percent": {"N": 42.0, "Si": 58.0}, "how_its_cells_were_made": "Learned potentials (NEPs) cooled 6 melts of about 100 atoms (starting temperature 3400 to 3700 K) at 6 to 26 K/ps, at the stated density. Of several coolings of each, the amorphous one of lowest energy was annealed by the learned potential PET-MAD. The amorphous ones were 6 from NEP89. VASP, in r²SCAN+rVV10 without spin, then relaxed each glass's atoms at 0 K. Springs hindered gas molecules from forming while it was hot. The density is an input. So fast a quench leaves far more dangling bonds than a real film has, and the composition may really crystallise or unmix.", "cell": "Number 1 of 6. One cell's values scatter about the glass's.", "atoms_in_the_cell": {"N": 42, "Si": 58}, "structure": {"method": "A learned potential's quench, last relaxed in r²SCAN+rVV10 by our DFT code.", "cubic_cell_side_angstrom": 11.066, "positions_angstrom": {"N": [[0.91, 0.15, 4.95], [5.56, 8.54, 0.02], [6.78, 2.04, 10.39], [6.91, 6.96, 9.11], [3.32, 2.39, 1.54], [7.82, 4.32, 2.69], [5.38, 4.43, 10.33], [6.14, 2.01, 2.21], [7.52, 5.83, 6.51], [2.49, 4.09, 9.08], [5.29, 10.72, 9.66], [0.89, 9.92, 9.11], [9.68, 6.18, 1.36], [10.82, 1.37, 9.42], [8.37, 8.34, 0.18], [10.62, 4.02, 9.78], [1.39, 7.26, 9.09], [0.75, 1.37, 2.5], [9.98, 10.42, 1.44], [4.6, 5.91, 5.26], [8.24, 4.42, 11.04], [2.19, 6.24, 6.73], [7.88, 4.24, 8.68], [6.7, 6.26, 0.92], [4.03, 7.99, 8.84], [5.29, 4.66, 7.71], [9.77, 6.55, 9.61], [0.12, 8.33, 0.3], [10.89, 8.06, 2.96], [6.24, 3.79, 4.86], [7.2, 10.84, 0.78], [9.21, 1.87, 0.86], [4.41, 10.83, 1.24], [1.9, 0.44, 0.12], [3.79, 6.4, 0.39], [4.98, 4.54, 2.22], [3.31, 7.97, 4.83], [2.75, 8.91, 11.01], [1.74, 9.96, 2.32], [4.37, 2.17, 8.83], [0.85, 2.97, 0.37], [3.53, 0.71, 3.6]], "Si": [[5.65, 10.24, 0.21], [4.29, 3.92, 9.01], [6.77, 5.56, 8.05], [8.14, 5.36, 1.4], [0.04, 6.43, 2.42], [2.92, 6.26, 5.16], [11.03, 1.53, 5.53], [3.83, 10.68, 6.82], [7.08, 0.53, 5.16], [7.77, 4.32, 5.62], [5.02, 7.54, 4.85], [2.94, 1.31, 8.2], [5.79, 1.21, 9.14], [10.72, 2.1, 7.78], [8.68, 10.06, 0.23], [9.07, 1.53, 4.23], [6.85, 7.82, 3.61], [6.91, 7.51, 10.81], [4.03, 7.87, 10.59], [2.55, 8.94, 6.08], [6.25, 3.65, 3.06], [2.62, 7.54, 7.89], [10.7, 9.5, 7.9], [7.26, 7.5, 5.91], [9.78, 7.36, 0.08], [2.2, 5.69, 0.95], [11.04, 5.02, 4.33], [1.29, 8.62, 10.15], [8.64, 10.21, 8.78], [6.96, 3.72, 10.17], [2.77, 10.26, 0.95], [7.46, 0.88, 7.52], [5.03, 9.45, 8.4], [10.1, 8.23, 4.55], [5.19, 5.41, 0.74], [8.49, 2.98, 7.42], [0.62, 5.44, 6.71], [4.43, 0.99, 5.09], [0.17, 9.26, 1.81], [3.17, 2.97, 5.8], [10.42, 2.5, 10.7], [8.07, 9.44, 4.68], [10.86, 7.07, 8.31], [1.74, 1.82, 1.15], [7.09, 8.46, 8.06], [7.37, 1.5, 0.88], [9.08, 3.84, 3.87], [1.63, 3.41, 7.59], [0.44, 9.67, 5.7], [4.97, 4.42, 5.95], [1.27, 4.3, 10.37], [2.14, 4.25, 4.15], [1.24, 0.46, 9.6], [1.76, 0.26, 3.45], [9.23, 4.94, 9.74], [3.3, 4.02, 2.19], [4.48, 1.23, 2.17], [10.09, 0.96, 2.16]]}}, "density": {"method": "It's an input.", "g_per_cm3": 2.72}, "pressure": {"method": "The static pressure at that density, in r²SCAN+rVV10 by our DFT code.", "known_error": "It was within 1.5 GPa of VASP's in 19 films. It depends on the quench, and isn't a prediction of a deposited film's stress.", "gpa": -2.1}, "thermal_conductivity": {"method": "Calculated by the harmonic theory of Allen and Feldman, in r²SCAN+rVV10 without spin, by our plane-wave PAW DFT code. That relaxed the cell's atoms again at its volume, to 0.003 eV/Å, and found its force constants by perturbation theory, at 500 eV and the k-point (¼, ¼, ¼). They were interpolated to 4×4×4 wavevectors. The long-ranged forces of the Born charges are left out in this cell, where the filled and empty levels at that k-point, which may be a defect's, lie within 0.5 eV, and the levels there are smeared by 0.05 eV. A mode's diffusivity sums its couplings to the others by the heat flux, and we gave that sum's delta function a Gaussian's standard deviation of 1.5 meV, which is four spacings of the lower half of the modes. The modes have Bose–Einstein statistics, and the structure is frozen at every temperature. Anharmonicity, the long free paths of sound waves, any electrons' heat and a film's interfaces are left out.", "known_error": "It failed its check, and can read far too low. For 17 films of silicon nitride, silicon and carbon at room temperature, it gave a median 0.7 of the measured value, and 0.4 to 1.0 for eight in ten. It told them apart no better than one constant does. Hydrogenated silicon came out at a third of the measured value, and a bulk diamond-like carbon at under a tenth. Three carbon films read 0.8 to 1.5 at room temperature, and 0.4 to 0.9 at 100 K.", "cautions": ["Some of these results are doubtful; see the notes after them."], "at_300_k_w_per_m_k": 0.973, "along_x_y_and_z_at_300_k_w_per_m_k": [1.1, 0.986, 0.829], "by_temperature_w_per_m_k": {"100 K": 0.43, "150 K": 0.65, "200 K": 0.8, "250 K": 0.903, "300 K": 0.973, "400 K": 1.06, "500 K": 1.11, "600 K": 1.14}, "notes_on_the_results": {"cautions": ["In this cell, halving or doubling the Gaussian changes the value at 100 K by 14%."]}}, "run_times": ["r²SCAN+rVV10 relaxation, perturbation theory and Allen–Feldman sums in our DFT code (100 atoms): 494 s on 16 vCPUs (AMD EPYC)."]}